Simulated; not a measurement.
{"material": "Rh(111) on ZrO₂(110) (polar orthorhombic hafnia structure)", "family": "metal films on oxides and halides", "design": {"metal": "Rh(111)", "substrate": "o-ZrO2(110)"}, "interface": "Rh(111) on ZrO₂(110) (polar orthorhombic hafnia structure)", "metal_structure": "fcc", "model": "A clean film on a clean face, at 0 K. It is strained to a common cell with at least six of its atoms to a layer, and never to a smaller one or a multiple of that, even where the two lattices match, so it usually meets the face at many different sites. The work of adhesion is the work to part them, or twice the metal's surface energy if that is less. The contact angle follows from it by the Young–Dupré equation.", "method": "r²SCAN+rVV10 with PAW at 450 eV, in the DFT code. The learned potential PET-MAD searched for the face's reconstruction and the film's placing, and DFT relaxed the lowest that it found, with the ceramic's lower half held and the film's outer layers rigid. There is no dipole correction. Each material's crystal and surface energy, and an insulator's band edges, were calculated once beforehand, and aren't among this design's timed runs.", "check_against_measurements": {"summary": "The work of adhesion was compared with published wetting, mostly read at second hand (Harding 1970, Ogino 1973, Li 1992, Gladkikh 2015, and others). Nearly all is of liquid drops, whose works were divided by 0.78, the median ratio of the liquids' measured tensions to the calculated surface energies. On 46 pairs, changes were 0.73 J/m² off, against 0.84 for predicting none, but changes of substrate alone were no better than predicting none, and Fe, Co and Ni on silica came out about 1 J/m² too low. So the least change is supported only for a change of metal. A single contact angle, fitted to all pairs, does better, at 0.60. Pairs that reacted in the laboratory were left out, though some are allowed here, such as Ti on MgO. The angle was not scored, and the height and the barrier are unchecked. Three pairs that were found later, on Y₂O₃ and BaTiO₃, were missed by 0.4 to 0.6 J/m², and leave those figures nearly as they are. Only 16 of the listed crystals were compared, so the rest are unchecked, as are films of Sb, Bi and compounds.", "properties": {"work of adhesion": {"bar": "missed, with an error in a change of 0.73 J/m² where at most 0.45 was allowed, and 73% of signs right where 80% were needed", "least_change_taken_as_resolved": "0.8 J/m²"}}, "failed": {"a work of adhesion's change between two substrates": "an error in a change of 0.68 J/m², against a bar of 0.45 and 0.60 for predicting no change"}}, "work_of_adhesion_J_per_m2": 1.81, "work_to_part_J_per_m2": 1.81, "work_to_part_before_sides_relax_J_per_m2": 2.35, "work_to_part_by_PET_MAD_J_per_m2": 1.28, "given_back_as_sides_relax_J_per_m2": {"film": 0.13, "ceramic": 0.41}, "contact_angle_degrees": 109, "metal_surface_energy_J_per_m2": 2.67, "ceramic_surface_energy_mean_of_both_faces_J_per_m2": 1.87, "first_layer_above_highest_ceramic_atom_angstrom": 2.07, "first_layer_to_nearest_ceramic_atom": {"Rh–O": {"least_angstrom": 2.04, "mean_angstrom": 2.66, "film_atoms": 12, "film_atoms_near_the_least": 6, "near_means_within_angstrom": 0.35}, "Rh–Zr": {"least_angstrom": 2.64, "mean_angstrom": 3.08, "film_atoms": 12, "film_atoms_near_the_least": 4, "near_means_within_angstrom": 0.35}}, "in_the_top_angstrom_of_a_cell_of_the_bare_face": "4 O and 2 Zr", "area_angstrom2": 74.3, "film_principal_strains": [0.05, -0.051], "angle_as_laid_between_film_shortest_in_plane_bond_and_face_shortest_repeat_degrees": 0.0, "k_mesh": [5, 2, 1], "electron_barrier_with_HSE06_edges_eV": 2.66, "ceramic_HSE06_gap_on_its_mesh_eV": 5.52, "barrier_range_over_the_middle_atoms_eV": 0.4, "barrier_definition": "The bulk's HSE06 conduction edge, lined up on the electrostatic potential at the slab's middle atoms, less the slab's r²SCAN+rVV10 Fermi level. The range is the span of those atoms' line-ups. That span is between single sites of a thin, relaxed slab, and isn't the mean's error. In 173 test designs the innermost atoms alone moved the mean by at most about 0.25 eV.", "bulk_HSE06_and_r2SCAN_edges_seconds_on_16_CPUs": 137, "crystals": ["ZrO₂ is indexed in Pca21, with a = 5.271 Å, b = 5.061 Å, c = 5.084 Å, as DFT relaxed it. It started from the Materials Project's entry mp-556605, which PET-MAD relaxed first."], "structure_relaxed_by_PET_MAD": {"cell_angstrom": [[0.0, 5.084, 0.0], [-14.615, 0.0, 0.0], [0.0, 0.0, 29.147]], "elements": ["O", "O", "O", "O", "O", "O", "Zr", "Zr", "Zr", "Zr", "O", "O", "O", "O", "Zr", "Zr", "Zr", "Zr", "O", "O", "O", "O", "O", "O", "O", "O", "O", "O", "O", "O", "Zr", "Zr", "Zr", "Zr", "O", "O", "O", "O", "Zr", "Zr", "Zr", "Zr", "O", "O", "O", "O", "O", "O", "O", "O", "O", "O", "O", "O", "Zr", "Zr", "Zr", "Zr", "O", "O", "O", "O", "Zr", "Zr", "Zr", "Zr", "O", "O", "O", "O", "O", "O", "Rh", "Rh", "Rh", "Rh", "Rh", "Rh", "Rh", "Rh", "Rh", "Rh", "Rh", "Rh", "Rh", "Rh", "Rh", "Rh", "Rh", "Rh", "Rh", "Rh", "Rh", "Rh", "Rh", "Rh", "Rh", "Rh", "Rh", "Rh", "Rh", "Rh", "Rh", "Rh", "Rh", "Rh", "Rh", "Rh", "Rh", "Rh", "Rh", "Rh", "Rh", "Rh", "Rh", "Rh", "Rh", "Rh", "Rh", "Rh"], "positions_angstrom": [[-2.486, 1.207, 5.5], [-9.794, 1.207, 5.5], [-6.895, 3.432, 5.522], [-14.202, 3.432, 5.522], [-2.376, 3.839, 5.686], [-9.684, 3.839, 5.686], [-4.077, 0.016, 5.941], [-11.385, 0.016, 5.941], [-0.707, 5.009, 5.969], [-8.015, 5.009, 5.969], [-5.995, 0.846, 6.035], [-13.302, 0.846, 6.035], [-4.48, 3.279, 6.818], [-11.787, 3.279, 6.818], [-2.503, 2.534, 7.251], [-9.81, 2.534, 7.251], [-6.332, 2.565, 7.267], [-13.64, 2.565, 7.267], [-0.806, 1.271, 7.598], [-8.114, 1.271, 7.598], [-3.681, 0.742, 7.717], [-10.989, 0.742, 7.717], [-0.748, 3.832, 7.718], [-8.056, 3.832, 7.718], [-5.965, 1.264, 9.092], [-13.272, 1.264, 9.092], [-3.103, 3.255, 9.13], [-10.411, 3.255, 9.13], [-5.863, 3.813, 9.201], [-13.171, 3.813, 9.201], [-0.378, 0.022, 9.422], [-7.686, 0.022, 9.422], [-4.197, 5.067, 9.591], [-11.505, 5.067, 9.591], [-2.206, 0.711, 10.001], [-9.514, 0.711, 10.001], [-0.688, 3.261, 10.47], [-8.0, 3.243, 10.47], [-6.038, 2.534, 10.898], [-13.337, 2.545, 10.904], [-2.509, 2.562, 11.04], [-9.826, 2.528, 11.053], [-4.361, 1.266, 11.265], [-11.674, 1.249, 11.274], [-7.115, 0.695, 11.349], [-14.416, 0.741, 11.341], [-4.246, 3.807, 11.367], [-11.548, 3.788, 11.36], [-2.196, 1.329, 12.762], [-9.507, 1.216, 12.781], [-6.572, 3.219, 12.787], [-13.873, 3.322, 12.786], [-2.063, 3.863, 12.845], [-9.368, 3.743, 12.847], [-3.872, 0.015, 13.072], [-11.206, -0.069, 13.108], [-0.387, 5.144, 13.193], [-7.702, 4.987, 13.165], [-5.704, 0.651, 13.679], [-12.992, 0.701, 13.756], [-4.218, 3.304, 14.218], [-11.476, 3.154, 14.163], [-2.24, 2.6, 14.557], [-9.524, 2.4, 14.571], [-6.058, 2.413, 14.655], [-13.395, 2.576, 14.649], [-0.54, 1.434, 14.746], [-7.84, 1.136, 14.84], [-3.216, 0.774, 14.953], [-10.457, 0.49, 14.997], [-0.485, 3.924, 14.992], [-7.784, 3.614, 14.965], [-7.984, 3.476, 17.04], [-7.919, 6.007, 17.023], [-10.478, 4.736, 16.873], [-12.804, 3.403, 17.195], [-10.458, 7.273, 17.214], [-12.833, 5.925, 17.167], [-15.249, 4.535, 16.998], [-17.705, 3.352, 17.209], [-15.287, 7.072, 17.146], [-17.806, 5.882, 16.978], [-5.545, 4.671, 17.134], [-5.476, 7.21, 17.237], [-6.421, 3.403, 19.316], [-6.446, 5.936, 19.311], [-8.86, 4.698, 19.217], [-11.214, 3.429, 19.316], [-8.809, 7.236, 19.261], [-11.283, 5.952, 19.332], [-13.762, 4.655, 19.314], [-16.11, 3.322, 19.277], [-13.687, 7.193, 19.322], [-16.187, 5.852, 19.237], [-18.62, 4.657, 19.312], [-18.527, 7.188, 19.343], [-4.84, 3.387, 21.46], [-4.84, 5.929, 21.46], [-7.276, 4.658, 21.46], [-9.712, 3.387, 21.46], [-7.276, 7.2, 21.46], [-9.712, 5.929, 21.46], [-12.148, 4.658, 21.46], [-14.584, 3.387, 21.46], [-12.148, 7.2, 21.46], [-14.584, 5.929, 21.46], [-17.019, 4.658, 21.46], [-17.019, 7.2, 21.46], [-8.088, 3.387, 23.647], [-8.088, 5.929, 23.647], [-10.524, 4.658, 23.647], [-12.96, 3.387, 23.647], [-10.524, 7.2, 23.647], [-12.96, 5.929, 23.647], [-15.396, 4.658, 23.647], [-17.831, 3.387, 23.647], [-15.396, 7.2, 23.647], [-17.831, 5.929, 23.647], [-5.652, 4.658, 23.647], [-5.652, 7.2, 23.647]]}, "structure_relaxed_by_DFT": {"cell_angstrom": [[0.0, 5.084, 0.0], [-14.615, 0.0, 0.0], [0.0, 0.0, 29.147]], "elements": ["O", "O", "O", "O", "O", "O", "Zr", "Zr", "Zr", "Zr", "O", "O", "O", "O", "Zr", "Zr", "Zr", "Zr", "O", "O", "O", "O", "O", "O", "O", "O", "O", "O", "O", "O", "Zr", "Zr", "Zr", "Zr", "O", "O", "O", "O", "Zr", "Zr", "Zr", "Zr", "O", "O", "O", "O", "O", "O", "O", "O", "O", "O", "O", "O", "Zr", "Zr", "Zr", "Zr", "O", "O", "O", "O", "Zr", "Zr", "Zr", "Zr", "O", "O", "O", "O", "O", "O", "Rh", "Rh", "Rh", "Rh", "Rh", "Rh", "Rh", "Rh", "Rh", "Rh", "Rh", "Rh", "Rh", "Rh", "Rh", "Rh", "Rh", "Rh", "Rh", "Rh", "Rh", "Rh", "Rh", "Rh", "Rh", "Rh", "Rh", "Rh", "Rh", "Rh", "Rh", "Rh", "Rh", "Rh", "Rh", "Rh", "Rh", "Rh", "Rh", "Rh", "Rh", "Rh", "Rh", "Rh", "Rh", "Rh", "Rh", "Rh"], "positions_angstrom": [[-2.486, 1.207, 5.5], [-9.794, 1.207, 5.5], [-6.895, 3.432, 5.522], [-14.202, 3.432, 5.522], [-2.376, 3.839, 5.686], [-9.684, 3.839, 5.686], [-4.077, 0.016, 5.941], [-11.385, 0.016, 5.941], [-0.707, 5.009, 5.969], [-8.015, 5.009, 5.969], [-5.995, 0.846, 6.035], [-13.302, 0.846, 6.035], [-4.48, 3.279, 6.818], [-11.787, 3.279, 6.818], [-2.503, 2.534, 7.251], [-9.81, 2.534, 7.251], [-6.332, 2.565, 7.267], [-13.64, 2.565, 7.267], [-0.806, 1.271, 7.598], [-8.114, 1.271, 7.598], [-3.681, 0.742, 7.717], [-10.989, 0.742, 7.717], [-0.748, 3.832, 7.718], [-8.056, 3.832, 7.718], [-5.965, 1.264, 9.092], [-13.272, 1.264, 9.092], [-3.103, 3.255, 9.13], [-10.411, 3.255, 9.13], [-5.863, 3.813, 9.201], [-13.171, 3.813, 9.201], [-0.378, 0.022, 9.422], [-7.686, 0.022, 9.422], [-4.197, 5.067, 9.591], [-11.505, 5.067, 9.591], [-2.206, 0.711, 10.001], [-9.514, 0.711, 10.001], [-0.689, 3.252, 10.449], [-8.002, 3.24, 10.45], [-6.039, 2.536, 10.89], [-13.341, 2.547, 10.903], [-2.51, 2.57, 11.042], [-9.827, 2.535, 11.053], [-4.36, 1.274, 11.261], [-11.678, 1.258, 11.268], [-7.114, 0.699, 11.338], [-14.412, 0.737, 11.336], [-4.249, 3.814, 11.358], [-11.549, 3.798, 11.353], [-2.177, 1.329, 12.746], [-9.505, 1.217, 12.758], [-6.59, 3.222, 12.76], [-13.89, 3.337, 12.765], [-2.053, 3.865, 12.821], [-9.363, 3.749, 12.828], [-3.87, 0.019, 13.064], [-11.213, -0.058, 13.101], [-0.394, 5.154, 13.195], [-7.709, 4.996, 13.155], [-5.707, 0.639, 13.678], [-13.002, 0.701, 13.765], [-4.222, 3.29, 14.148], [-11.479, 3.141, 14.098], [-2.259, 2.602, 14.541], [-9.54, 2.414, 14.546], [-6.06, 2.424, 14.611], [-13.391, 2.595, 14.625], [-0.547, 1.449, 14.788], [-7.851, 1.143, 14.82], [-3.196, 0.754, 14.93], [-10.456, 0.483, 14.98], [-0.496, 3.938, 14.968], [-7.79, 3.62, 14.948], [-7.949, 3.45, 17.009], [-7.888, 5.976, 16.98], [-10.429, 4.71, 16.898], [-12.762, 3.372, 17.135], [-10.397, 7.228, 17.15], [-12.799, 5.886, 17.107], [-15.212, 4.502, 16.986], [-17.686, 3.339, 17.138], [-15.254, 7.032, 17.004], [-17.755, 5.859, 16.969], [-5.502, 4.645, 17.11], [-5.445, 7.183, 17.161], [-6.392, 3.376, 19.256], [-6.408, 5.911, 19.254], [-8.824, 4.673, 19.178], [-11.18, 3.398, 19.252], [-8.787, 7.212, 19.21], [-11.26, 5.929, 19.275], [-13.719, 4.631, 19.259], [-16.096, 3.309, 19.214], [-13.68, 7.169, 19.244], [-16.134, 5.844, 19.18], [-18.576, 4.627, 19.264], [-18.496, 7.161, 19.278], [-4.824, 3.364, 21.396], [-4.824, 5.906, 21.396], [-7.259, 4.634, 21.396], [-9.695, 3.364, 21.396], [-7.259, 7.177, 21.396], [-9.695, 5.906, 21.396], [-12.131, 4.634, 21.396], [-14.567, 3.364, 21.396], [-12.131, 7.177, 21.396], [-14.567, 5.906, 21.396], [-17.003, 4.634, 21.396], [-17.003, 7.177, 21.396], [-8.071, 3.364, 23.584], [-8.071, 5.906, 23.584], [-10.507, 4.635, 23.584], [-12.943, 3.364, 23.584], [-10.507, 7.177, 23.584], [-12.943, 5.906, 23.584], [-15.379, 4.635, 23.584], [-17.815, 3.364, 23.584], [-15.379, 7.177, 23.584], [-17.815, 5.906, 23.584], [-5.636, 4.635, 23.584], [-5.636, 7.177, 23.584]]}, "run_times": ["search of a film's placings with PET-MAD (120 atoms): 134 s on 16 vCPUs (AMD EPYC).", "r²SCAN+rVV10 relaxation of a slab, 5 runs (48 to 120 atoms): 34 to 507 s each on 16 vCPUs (AMD EPYC).", "r²SCAN+rVV10 levels of a slab (120 atoms): 80 s on 16 vCPUs (AMD EPYC)."]}